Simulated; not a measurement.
{"formula": "PbCdOF2", "space_group": "Cmcm", "property": "Bader charges", "method": {"name": "r²SCAN+rVV10, with Bader's analysis of the density", "program": "our DFT code", "known_error": "In our tests on over 100 crystals, our DFT code's and VASP's mean charges of an element differed by 0.01 e in the median, and by about 0.3 e at most, in perchlorates, where our DFT code's match a calculation with all the electrons."}, "notes": ["A Bader charge is not an oxidation state: in a salt it's usually smaller, and in an alloy it also counts how the atoms share the space.", "Our own script averages the atoms' charges, and gives any maximum of the density on a bond between two like atoms of a non-metal or metalloid to those atoms.", "The values leave out spin–orbit coupling.", "The remaining notes are on the crystal's structure and ground state.", "The gap of an oxide of Zn, Cd, In or tetravalent Sn in r²SCAN+rVV10 is often half the real one."], "structure": {"cell": {"a": 3.593, "b": 10.961, "c": 7.83}, "sites": [["Pb", "4c", 0, 0.2793, 0.25], ["Cd", "4a", 0, 0, 0], ["O", "4c", 0, 0.9145, 0.25], ["F", "8f", 0, 0.3643, 0.5403]], "relaxed_in": "r²SCAN+rVV10", "starting_structure": "a calculated one from the Alexandria database"}, "values": {"mean_charges_e": {"Pb": 1.45, "Cd": 1.37, "O": -1.21, "F": -0.8}, "mean_basin_volumes_Å3": {"Pb": 20.8, "Cd": 14.8, "O": 14.3, "F": 13.6}}, "ground_state": {"method": "r²SCAN+rVV10", "program": "our DFT code", "energy_above_hull_meV_per_atom": 14, "magnetic_order": "none"}, "run_times": {"this_property": ["Our DFT code, r²SCAN+rVV10 single point with Bader charges (10 atoms, 288 k-points): 33 s on 4 vCPUs (Intel Xeon)."]}}